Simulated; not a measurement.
{"step": "SiH2I2* → SiHI2* + H*", "covered_by": "Si*, 12 in the cell, or 7.6 a nm²", "face": "IrSi(011)", "about": "Part of a network of reactions for the thermal atomic layer deposition of IrSi on itself. The slab was cut from the crystal at rev-vdW-DF2's lattice (a = 5.556, b = 3.295, c = 6.265 Å), and is 7.4 Å thick, with its lowest 50% of atoms held and Si outermost. In rev-vdW-DF2 it had the lowest surface energy, by only 1 to 3%, of 38 endings of 9 low-index faces that aren't polar, each in its smallest cell, at chemical potentials midway between those of the film's equilibria with its two neighbouring solids. In rev-vdW-DF2's tests of this slab with Cl, CO and an adatom, a finer k-mesh than the energies' moved an energy of adsorption by up to 0.03 eV (1.6%), and more held layers by 0.07 eV (4.1%), where the percentages are of those energies' mean size.", "method": "Plane-wave PAW DFT in our DFT code. rev-vdW-DF2 made the structures and vibrations, from starts that learned potentials proposed, and r²SCAN+rVV10, optB88-vdW and RPBE are single points on those structures. optB88-vdW is close kin to rev-vdW-DF2, so their agreement shows little. RPBE has no dispersion, so it binds large fragments too weakly, to the slab and to each other. A star marks what is adsorbed. Energies are electronic, with no zero-point energy unless they say so. PET-MAD ran with D3 dispersion. The slab is Ir48Si48, with its lowest 48 atoms held, in a cell of 1.57 nm² by 25 Å, with a dipole correction. Its k-mesh is 2×2 shifted for structures and 2×2 shifted for energies, which are extrapolated from a Gaussian smearing of 0.2 eV. Each energy had a search for lower electronic states. rev-vdW-DF2's also tested for a magnet, and the other methods have spin only where it found one. In a bond or a structure the slab's atoms are marked (s) and the layer's (l), and z is from the slab's highest atom under the layer alone. Atoms count as bonded within 1.22 times the sum of their covalent radii plus 0.1 Å, and hollows of different stacking aren't told apart. Wavenumbers are with the slab held still, so by the reduced mass the stretch of a bond to one of its atoms is too low, by up to about half where that atom is much the lighter. The layer is held still too, so the stretch of a heavy atom's bond to one of its light atoms can be several times too low. The layer serves as the surface. Its atoms stay near their places in the lowest arrangement found in which all touch the slab, and none of the slab's moves by over about 1.8 Å. Each energy is taken against that layer alone. Whatever the equation names is added to the whole layer. Whether such a layer would form, or last at a process's temperature, isn't tested here. Each reactant and product is at its lowest found, in a cell of its own with the whole layer. But SiH2I2* was sought by landing the free molecule, so a lower form may lie behind a barrier. A path may pass through such a form, and the values still count from the given one.", "the_layer_alone_in_rev-vdW-DF2": {"copies_by_their_bonds": {"Si to 2 Ir and 1 Si": 8, "Si to 2 Ir": 4}, "contacts_of_bonding_length_between_copies": {"Si–Si": 12}}, "search": "The learned potential PET-MAD began 18 scans and 40 guesses with the bonds half made, and refined the lowest. DFT tried 2 of its lowest paths, and a lower one may exist. Moves between sites are taken to be faster than the step.", "known_errors": ["Against 15 barriers of small molecules on Ru, Rh, Ir and NiAl, derived from measurements (three are those of functionals that match molecular beams, one of them RPBE), the mean absolute error was 0.41 eV (46% of the mean size) in rev-vdW-DF2, 0.50 (55%) in r²SCAN+rVV10, 0.35 (39%) in optB88-vdW and 0.16 (18%) in RPBE. On average rev-vdW-DF2 put the 7 from the gas 0.56 eV (77%) too low, the 5 splittings on the surface 0.29 eV (31%) too low and the 3 recombinations 0.28 eV (22%) too high. In rev-vdW-DF2, 29 differences between them of over 0.2 eV (0.87 on average) were 58% off, and 86% had the right sign. So rev-vdW-DF2 missed our pass mark (0.2 eV and 25%, with differences under 50% off and 85% right in sign). RPBE met it. Trends between faces are barely tested. No measured case had a halogen, a precursor or a large ligand, or was on Mo or a silicide.", "That check is of clean faces. Among spectators only two values were checked, water's binding among O on Ru and CO's barrier to burning among O on Rh (with 0.44 of a layer, against the measured 0.5), and the mean absolute error was 0.18 eV (20% of the mean size) in rev-vdW-DF2, 0.33 (37%) in r²SCAN+rVV10, 0.18 (21%) in optB88-vdW and 0.27 (30%) in RPBE. These are too few for a pass.", "A lower arrangement may exist. A fragment that is no step's reactant has seldom had such a start.", "Of 161 random states and tops on covered faces, a search twice as long from another seed found one lower by over 0.1 eV for 29 (18%), by 1.12 eV at most, and only a higher one for 25. It found one for 1 of the 2 that had none.", "In 14 random cases with no spin in the narrower cells, VASP's r²SCAN+rVV10 gave the saddles' heights over their two ends within 0.008 eV of this program's on average (1.0% of their mean size), and 0.04 eV at worst."], "outcome": "The top is a saddle that was converged on DFT's forces, with a negative curvature along its mode. DFT relaxations from its two sides gave the structures before and after it. Those could stop at 0.05 eV/Å, so either may be a shelf and no true minimum.", "top_above_the_reactants_eV": {"covered": {"rev-vdW-DF2": 0.14, "r²SCAN+rVV10": 0.17, "optB88-vdW": 0.19, "RPBE": 0.29, "range": "0.15 eV, 76% of their mean size (0.05 eV without RPBE)"}, "clean": {"rev-vdW-DF2": 0.02, "r²SCAN+rVV10": 0.02, "optB88-vdW": 0.07, "RPBE": 0.0}}, "top_above_the_free_molecule_eV": {"covered": {"rev-vdW-DF2": -0.46, "r²SCAN+rVV10": -0.46, "optB88-vdW": -0.51, "RPBE": 0.55, "range": "1.06 eV, 214% of their mean size (0.05 eV without RPBE)", "signs": "differ, but only by RPBE's"}, "clean": {"rev-vdW-DF2": -0.73, "r²SCAN+rVV10": -0.83, "optB88-vdW": -0.72, "RPBE": 0.25}}, "top_above_the_products_eV": {"covered": {"rev-vdW-DF2": 2.4, "r²SCAN+rVV10": 2.82, "optB88-vdW": 2.38, "RPBE": 1.96, "range": "0.86 eV, 36% of their mean size (0.44 eV without RPBE)"}}, "reaction_energy_eV": {"covered": {"rev-vdW-DF2": -2.26, "r²SCAN+rVV10": -2.65, "optB88-vdW": -2.2, "RPBE": -1.67, "range": "0.98 eV, 45% of their mean size (0.45 eV without RPBE)", "signs": "agree"}}, "rise_of_the_top_from_the_clean_face_eV": {"rev-vdW-DF2": 0.26, "r²SCAN+rVV10": 0.37, "optB88-vdW": 0.21, "RPBE": 0.3, "range": "0.16 eV, 56% of their mean size (0.16 eV without RPBE)", "signs": "agree"}, "rates": {"about": "By transition-state theory, at kT/h over the highest in free energy of the top and the two sides, with no tunnelling, diffusion or count of equivalent paths. Where two fragments meet, a constant is per site, and is to be multiplied by both coverages. The adsorbate's atoms vibrate harmonically on a rigid slab, with imaginary modes and those under 50 cm⁻¹ raised to that, which understates the entropy of what is loosely bound. They leave out the layer's own vibrations and the entropy of its arrangements.", "°C": [200, 300, 400], "forward": {"rev-vdW-DF2_zero_point_change_to_the_top_eV": -0.06, "rev-vdW-DF2_prefactor_over_the_top_at_300_°C_per_s": "2.1e+12", "log10_rate_constant_per_s": {"rev-vdW-DF2": [11.4, 11.6, 11.7], "r²SCAN+rVV10": [11.1, 11.3, 11.5], "optB88-vdW": [11.0, 11.2, 11.4], "RPBE": [9.9, 10.3, 10.6], "range": [1.5, 1.3, 1.1], "range_without_RPBE": [0.4, 0.4, 0.3]}}, "backward": {"rev-vdW-DF2_zero_point_change_to_the_top_eV": -0.04, "rev-vdW-DF2_prefactor_over_the_top_at_300_°C_per_s": "1.7e+13", "log10_rate_constant_per_s": {"rev-vdW-DF2": [-12.0, -7.5, -4.4], "r²SCAN+rVV10": [-16.4, -11.2, -7.6], "optB88-vdW": [-11.7, -7.4, -4.3], "RPBE": [-7.3, -3.7, -1.2], "range": [9.1, 7.5, 6.4], "range_without_RPBE": [4.7, 3.8, 3.3]}}, "from_the_gas": {"about": "Of an ideal gas that is trapped at every collision, and then either leaves or takes this step, on 15 sites a nm².", "collisions_per_site_and_s_at_10_Pa": [4800.0, 4400.0, 4000.0], "log10_chance_per_collision": {"rev-vdW-DF2": [-0.1, -0.5, -0.8], "r²SCAN+rVV10": [-0.1, -0.5, -0.9], "optB88-vdW": [-0.1, -0.3, -0.6], "RPBE": [-10.4, -9.2, -8.4], "range": [10.3, 8.9, 7.8], "range_without_RPBE": [0.0, 0.2, 0.3]}}}, "in_rev-vdW-DF2": {"apart": {"SiH2I2*": "no bond to the slab", "H*": "H to 1 Si", "SiHI2*": "I to 1 Si (×2); Si to 2 Si"}, "along_the_path": {"before": {"eV_against_the_top_on_the_structures_mesh": -0.13, "parting_Si2–H4_Å": 1.49, "bonded": "no bond to the slab"}, "top": {"eV_against_the_top_on_the_structures_mesh": 0.0, "parting_Si2–H4_Å": 1.58, "bonded": "no bond to the slab"}, "after": {"eV_against_the_top_on_the_structures_mesh": -1.16, "parting_Si2–H4_Å": 3.63, "bonded": "Si to 1 Si; H to 1 Si"}}, "at_the_top": {"bonds_to_the_slab_Å": "none, and the nearest contact is 1.92 Å", "own_bonds_Å": {"I1–Si2": 2.49, "Si2–H3": 1.49, "Si2–H4": 1.58, "Si2–I5": 2.48}, "bader_charge_e": -0.17, "bader_charges_e": {"I1": -0.45, "Si2": 1.95, "H3": -0.62, "H4": -0.58, "I5": -0.46}, "work_function_eV": {"the_layer_alone": 4.72, "with_it": 4.81}, "wavenumbers_cm-1": "130i 16 25 29 45 46 87 283 354 470 576 729 817 1506 2128", "structure_Å": "I1 0.00 0.00 4.33; Si2 0.48 2.17 3.21; H3 -0.59 3.05 3.76; H4 0.38 2.53 1.67; I5 2.56 3.25 4.00"}}, "notes": ["SiH2I2* is bound differently on the clean face (I to 1 Si), so the two faces' values are of unlike states.", "SiH2I2* is taken as it lands from the gas, with no full bond from its Si to the slab. A form with one may be much lower, and may be the one in which it lands on another face.", "In RPBE the reactant lies above the free molecule at this structure, so barriers and rates from that state mean little there."], "doubts": ["Some of these results are doubtful; see the notes after them."], "notes_on_the_results": {"doubts": ["In rev-vdW-DF2 1 of 5 starts of SiH2I2* on the clean face didn't stay as they were. The lowest of those became SiHI2* + H*, 1.28 eV below the given state, which may be short-lived.", "On PET-MAD 29 of 112 starts of SiH2I2* on the clean face broke up, so it may split as it lands. Its state is only the lowest that stayed whole."]}, "run_times": ["a search for a fragment's layers with the learned potential PET-MAD (132 atoms): 5,184 s on 16 vCPUs (AMD EPYC).", "anneals by molecular dynamics, and relaxations with a learned potential, and not DFT (108 atoms): 85 s on one shared H100.", "relaxations with a learned potential, and not DFT (108 atoms): 2 s on one shared H100.", "rev-vdW-DF2 relaxation of a slab in our DFT code, 4 runs (108 atoms): 117 to 162 s each on 16 vCPUs (AMD EPYC).", "rev-vdW-DF2 single point on a slab in our DFT code, with a search for lower electronic states, 4 runs (108 to 113 atoms): 108 to 879 s each on 16 vCPUs (AMD EPYC, Intel Xeon).", "a search for a fragment's poses with the learned potential PET-MAD (113 atoms): 619 s on 16 vCPUs (AMD EPYC).", "a search for a step's saddles with the learned potential PET-MAD (113 atoms): 1,726 s on 16 vCPUs (AMD EPYC).", "rev-vdW-DF2 search for a saddle and its ends in our DFT code, with the learned potential PET-MAD choosing the steps (113 atoms): 924 s on 16 vCPUs (AMD EPYC).", "r²SCAN+rVV10 single point on a slab in our DFT code, with a search for lower electronic states, 2 runs (108 to 113 atoms): 137 to 297 s each on 16 vCPUs (AMD EPYC, Intel Xeon).", "optB88-vdW single point on a slab in our DFT code, with a search for lower electronic states, 2 runs (108 to 113 atoms): 44 to 59 s each on 16 vCPUs (AMD EPYC, Intel Xeon).", "RPBE single point on a slab in our DFT code, with a search for lower electronic states, 2 runs (108 to 113 atoms): 35 to 56 s each on 16 vCPUs (AMD EPYC).", "rev-vdW-DF2 force constants of an adsorbate by finite differences in our DFT code (113 atoms): 512 s on 16 vCPUs (AMD EPYC)."]}